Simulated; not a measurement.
{"material": "amorphous SiO₂/largely crystalline HfO₂ with an oxide layer of 75% Pa and 25% In", "family": "dipole layers between amorphous silica and largely crystalline hafnia", "design": {"dopant": "In", "codopant": "Pa", "share": 75}, "added_cations_1e14_per_cm2": {"In": 1.81, "Pa": 5.44}, "method": "Learned potentials made this structure. NEP89 quenched the two films, and PET-MAD relaxed them, and then, with every mass set to 25 u, melted the middle of the stack at 5000 K, held it at 3200 K for 4.5 ps, cooled it to 1400 K in 9 ps and then to 100 K, and relaxed it. r²SCAN at 500 eV (PAW, Γ point, dipole correction) then relaxed it for up to 12 steps, towards 0.12 eV/Å. Atoms tagged 0 stayed where the potentials put them, and those tagged 2 moved as one body. The undoped stacks' and crystalline oxides' values were calculated beforehand in the DFT code, with the same PAW files. A threshold shift is the vacuum step of a blank, which is the same stack with a layer of HfO₂, less this stack's.", "check_against_measurements": "This method missed its check: for six elements, differences between mean shifts were 0.32 V off, where 0.25 was allowed and predicting no change gives 0.44. That supports a large change's direction, and not its size. The other quantities are unchecked. No measured shift was compared for In. No measured shift was compared for Pa.", "limits": "There is no silicon channel, gate metal or fixed charge, and the layer was put at the interface by hand. The potentials have no explicit long-range electrostatics. PET-MAD's energies favour large dipoles more than r²SCAN's do, so it probably exaggerates differences between layers. The slab's free faces can set its gap. The melt's height is fixed by an assumed volume for each oxide, which the added thickness mostly repeats.", "note": "This is one small glass. Its step scatters from glass to glass by 0.6 to 1.2 V, depending on the layer, so only the mean of many is a prediction. A state's shares are as the DFT code divides it among the atoms, and another division would give other shares.", "zero_of_the_shifts": "The blank only adds HfO₂ to HfO₂, which should shift nothing, yet its vacuum step lies 0.26 ± 0.05 V from that of the stack with no layer, for an unknown cause. So the zero of these shifts is unsure by about that much, and those from the blank were mostly more negative than the measured ones. This layer's mean shift is negative from the blank and positive from the stack with no layer, so the calculation doesn't show which way it moves a threshold.", "threshold_shift_of_all_cells_V": {"mean": -0.176, "standard_error": 0.06, "cells": 127, "mean_from_the_stack_with_no_layer": 0.085}, "r2SCAN": {"vacuum_step_hafnia_less_silica_eV": -0.414, "slab_gap_eV": 2.343, "highest_filled_state_shares": {"O": 0.94, "Si": 0.01, "Hf": 0.04, "In": 0.0, "Pa": 0.01}, "lowest_empty_state_shares": {"O": 0.08, "Si": 0.0, "Hf": 0.0, "In": 0.0, "Pa": 0.92}, "threshold_shift_V": -0.133, "largest_force_left_eV_per_angstrom": 0.107, "dopants": {"In": {"effective_coordination_number": 4.49, "oxygen_bond_angstrom": 2.106, "share_of_its_oxygens_on_Si": 0.5, "share_of_its_oxygens_on_Hf": 0.5}, "Pa": {"effective_coordination_number": 4.69, "oxygen_bond_angstrom": 2.14, "share_of_its_oxygens_on_Si": 0.25, "share_of_its_oxygens_on_Hf": 0.58}}, "Si_O_Si_bridges": 41, "oxygens_on_one_Si": 14, "O_O_bonds": 0}, "structure_from_the_learned_potentials": {"cell_angstrom": [10.5, 10.5, 30.0], "elements": "O O Si Si O O O O O Si O O O Si Si Si O O Si O Si O O Si O Si O Si O O O O O O O Si Si O Si O Si Si Si O O O Si Si O Si O O O O Si O O Si O O O O O O Si O O O O O Si O Hf O O O O Hf Hf Hf O O O O O Hf O Hf O Hf O O O O Hf Hf O O Hf O O O Hf Hf Hf O O O O Hf O O Hf O O Hf Hf O O O O O O O O Hf O Hf O O O O Hf O O O Hf Hf O Hf O O Hf O O O O In Pa O O O O O O O Pa O Pa Pa O O O O O O Pa In O Pa", "tags": "01011100010100111110101100111011011000000010000101000001101110110101001122121222111121212111222212121112122211222112112212211112111212212221121211111111111111111111111111", "positions_angstrom": [[4.548, 9.423, 6.405], [10.016, 3.698, 9.336], [1.286, 8.733, 9.014], [0.635, 2.584, 9.828], [6.37, 2.191, 12.511], [3.167, 0.999, 10.893], [8.358, 1.677, 8.576], [8.595, 7.397, 7.869], [8.01, 4.345, 7.681], [5.27, 6.998, 9.993], [7.079, 8.586, 5.916], [10.497, 1.848, 11.069], [4.397, 6.359, 8.792], [4.321, 5.8, 7.296], [10.481, 1.149, 12.519], [8.818, 6.556, 16.323], [8.806, 8.828, 10.186], [9.632, 1.999, 13.584], [10.063, 9.031, 11.226], [0.946, 1.65, 8.558], [8.116, 7.594, 9.396], [2.76, 8.645, 8.327], [6.246, 1.277, 9.972], [6.15, 2.567, 10.972], [8.089, 6.135, 5.69], [7.242, 4.876, 6.336], [1.827, 7.24, 17.697], [3.442, 2.351, 10.012], [2.685, 9.218, 12.308], [6.336, 0.711, 5.434], [5.872, 5.831, 10.922], [2.296, 6.648, 11.472], [6.229, 2.314, 7.473], [6.52, 7.806, 9.363], [3.9, 7.161, 13.47], [0.662, 1.818, 6.947], [0.393, 9.435, 6.34], [3.767, 2.085, 8.408], [6.037, 2.273, 5.875], [2.039, 2.406, 6.371], [8.977, 3.139, 8.145], [6.831, 1.205, 8.474], [2.925, 0.307, 12.373], [0.237, 0.528, 6.041], [6.647, 10.227, 7.853], [4.456, 2.57, 5.735], [3.451, 2.866, 6.99], [4.062, 7.748, 14.992], [1.895, 8.942, 5.898], [3.324, 7.744, 12.093], [9.952, 2.892, 6.862], [6.951, 3.549, 5.364], [3.434, 4.455, 7.272], [9.718, 8.455, 5.746], [8.378, 7.651, 6.282], [4.653, 3.16, 10.69], [2.068, 3.297, 10.155], [3.227, 8.516, 6.753], [1.312, 3.781, 21.004], [8.807, 5.253, 15.379], [1.552, 1.02, 13.021], [3.613, 6.975, 6.425], [6.795, 8.827, 18.944], [7.252, 3.679, 10.485], [6.135, 9.835, 6.355], [8.405, 6.154, 10.238], [0.512, 7.299, 9.191], [9.796, 10.199, 12.308], [0.296, 9.447, 7.953], [5.799, 5.492, 6.73], [7.33, 5.186, 11.136], [0.932, 9.491, 10.408], [1.487, 0.162, 23.106], [5.322, 8.916, 22.627], [4.786, 8.526, 17.539], [0.119, 0.166, 24.579], [1.198, 7.2, 20.987], [9.324, 1.912, 24.207], [1.486, 7.162, 23.105], [9.324, 8.91, 24.209], [6.157, 0.227, 20.946], [6.66, 7.126, 20.953], [7.38, 0.069, 14.675], [1.938, 4.663, 15.522], [5.367, 7.165, 24.585], [5.387, 5.322, 20.548], [8.179, 0.162, 24.635], [0.135, 5.468, 20.485], [2.599, 1.912, 22.823], [7.701, 7.078, 18.989], [9.208, 3.992, 20.283], [3.585, 1.644, 19.656], [0.12, 7.165, 24.58], [8.179, 3.662, 24.634], [4.071, 8.91, 24.21], [6.736, 7.162, 23.111], [1.317, 10.477, 20.984], [0.072, 5.418, 22.622], [2.541, 3.473, 19.292], [7.847, 1.912, 22.823], [1.039, 1.93, 19.071], [4.291, 6.958, 20.076], [6.355, 9.325, 16.639], [1.486, 3.662, 23.106], [5.412, 8.873, 20.436], [8.178, 7.161, 24.636], [5.367, 0.164, 24.584], [7.848, 5.413, 22.822], [9.039, 5.758, 17.779], [3.705, 7.062, 18.154], [7.85, 8.911, 22.823], [5.368, 3.664, 24.586], [4.071, 5.411, 24.212], [7.72, 2.642, 15.395], [6.56, 5.444, 18.88], [4.072, 1.911, 24.212], [2.292, 0.184, 19.198], [3.66, 9.396, 19.739], [0.072, 8.916, 22.623], [5.321, 5.417, 22.628], [4.061, 3.848, 20.593], [0.119, 3.663, 24.578], [2.926, 3.663, 24.634], [6.261, 2.452, 18.705], [9.354, 7.198, 20.074], [5.382, 2.073, 20.462], [4.111, 6.466, 16.045], [6.736, 0.161, 23.112], [9.208, 0.062, 20.428], [6.572, 3.649, 21.065], [2.9, 2.811, 17.282], [2.927, 0.162, 24.634], [1.188, 8.88, 16.599], [0.072, 1.917, 22.621], [2.6, 8.912, 22.819], [10.221, 7.364, 16.101], [9.323, 5.412, 24.208], [6.735, 3.662, 23.111], [5.32, 1.917, 22.628], [3.825, 4.427, 16.233], [0.663, 9.388, 18.632], [2.926, 7.162, 24.633], [0.009, 8.907, 20.488], [2.599, 5.412, 22.821], [2.37, 0.082, 17.104], [2.672, 8.524, 15.349], [0.349, 10.258, 15.386], [0.776, 5.545, 16.886], [9.737, 2.008, 20.215], [0.37, 2.363, 16.0], [7.707, 5.096, 12.659], [8.279, 10.127, 17.101], [8.933, 2.31, 18.027], [1.035, 4.854, 18.795], [10.242, 7.602, 11.949], [3.712, 4.998, 18.216], [9.092, 0.927, 15.828], [3.963, 2.836, 14.889], [2.193, 1.656, 15.64], [0.428, 5.895, 10.877], [5.422, 8.605, 15.014], [5.462, 0.692, 16.341], [0.006, 4.664, 12.36], [4.033, 0.59, 13.491], [4.433, 7.985, 10.927], [7.558, 7.468, 16.747], [7.412, 3.676, 17.509], [8.991, 4.001, 13.762], [5.866, 4.234, 16.356], [5.817, 1.514, 14.507]]}, "structure_after_r2SCAN": {"cell_angstrom": [10.5, 10.5, 30.0], "elements": "O O Si Si O O O O O Si O O O Si Si Si O O Si O Si O O Si O Si O Si O O O O O O O Si Si O Si O Si Si Si O O O Si Si O Si O O O O Si O O Si O O O O O O Si O O O O O Si O Hf O O O O Hf Hf Hf O O O O O Hf O Hf O Hf O O O O Hf Hf O O Hf O O O Hf Hf Hf O O O O Hf O O Hf O O Hf Hf O O O O O O O O Hf O Hf O O O O Hf O O O Hf Hf O Hf O O Hf O O O O In Pa O O O O O O O Pa O Pa Pa O O O O O O Pa In O Pa", "tags": "01011100010100111110101100111011011000000010000101000001101110110101001122121222111121212111222212121112122211222112112212211112111212212221121211111111111111111111111111", "positions_angstrom": [[4.548, 9.423, 6.405], [10.017, 3.709, 9.324], [1.286, 8.733, 9.014], [0.628, 2.595, 9.807], [6.32, 2.346, 12.456], [3.228, 1.105, 10.906], [8.358, 1.677, 8.576], [8.595, 7.397, 7.869], [8.01, 4.345, 7.681], [5.301, 7.023, 9.967], [7.079, 8.586, 5.916], [10.48, 1.811, 11.002], [4.397, 6.359, 8.792], [4.321, 5.8, 7.296], [10.444, 1.174, 12.479], [8.912, 6.972, 16.157], [8.817, 8.852, 10.176], [9.543, 2.06, 13.442], [10.073, 9.04, 11.218], [0.946, 1.65, 8.558], [8.141, 7.605, 9.394], [2.76, 8.645, 8.327], [6.23, 1.328, 9.963], [6.141, 2.664, 10.902], [8.089, 6.135, 5.69], [7.242, 4.876, 6.336], [2.017, 7.609, 17.541], [3.446, 2.427, 9.992], [2.803, 9.382, 12.279], [6.336, 0.711, 5.434], [5.928, 5.909, 10.948], [2.335, 6.816, 11.457], [6.229, 2.314, 7.473], [6.547, 7.804, 9.305], [4.078, 7.347, 13.372], [0.662, 1.818, 6.947], [0.393, 9.435, 6.34], [3.767, 2.085, 8.408], [6.037, 2.273, 5.875], [2.039, 2.406, 6.371], [8.977, 3.139, 8.145], [6.831, 1.205, 8.474], [2.966, 0.473, 12.405], [0.237, 0.528, 6.041], [6.647, 10.227, 7.853], [4.456, 2.57, 5.735], [3.451, 2.866, 6.99], [4.255, 8.053, 14.842], [1.895, 8.942, 5.898], [3.405, 7.901, 12.03], [9.952, 2.892, 6.862], [6.951, 3.549, 5.364], [3.434, 4.455, 7.272], [9.718, 8.455, 5.746], [8.378, 7.651, 6.282], [4.658, 3.29, 10.593], [2.049, 3.342, 10.128], [3.227, 8.516, 6.753], [1.413, 4.174, 20.775], [8.863, 5.662, 15.229], [1.529, 1.127, 12.957], [3.613, 6.975, 6.425], [6.852, 9.221, 18.713], [7.253, 3.748, 10.39], [6.135, 9.835, 6.355], [8.458, 6.181, 10.224], [0.512, 7.299, 9.191], [9.82, 10.19, 12.313], [0.296, 9.447, 7.953], [5.799, 5.492, 6.73], [7.383, 5.222, 11.112], [0.947, 9.492, 10.404], [1.641, 0.602, 22.9], [5.476, 9.356, 22.42], [4.802, 8.997, 17.31], [0.273, 0.605, 24.372], [1.32, 7.625, 20.779], [9.478, 2.351, 24.0], [1.64, 7.602, 22.898], [9.478, 9.35, 24.002], [6.312, 0.664, 20.74], [6.812, 7.528, 20.735], [7.365, 0.555, 14.79], [2.071, 5.267, 15.278], [5.521, 7.605, 24.378], [5.499, 5.729, 20.357], [8.333, 0.601, 24.428], [0.249, 5.911, 20.284], [2.753, 2.352, 22.616], [7.797, 7.503, 18.81], [9.325, 4.408, 20.116], [3.764, 2.093, 19.332], [0.274, 7.604, 24.373], [8.333, 4.102, 24.427], [4.225, 9.35, 24.004], [6.89, 7.602, 22.905], [1.446, 10.941, 20.774], [0.226, 5.857, 22.415], [2.664, 3.878, 19.051], [8.001, 2.352, 22.616], [1.181, 2.319, 18.857], [4.445, 7.383, 19.843], [6.441, 9.752, 16.453], [1.641, 4.102, 22.899], [5.55, 9.308, 20.265], [8.332, 7.601, 24.429], [5.521, 0.604, 24.377], [8.002, 5.853, 22.615], [9.102, 6.171, 17.625], [3.909, 7.409, 17.916], [8.004, 9.351, 22.616], [5.522, 4.104, 24.379], [4.225, 5.851, 24.005], [7.96, 3.071, 15.308], [6.608, 5.873, 18.606], [4.226, 2.35, 24.005], [2.461, 0.594, 18.995], [3.811, 9.877, 19.672], [0.226, 9.356, 22.416], [5.475, 5.856, 22.421], [4.164, 4.263, 20.395], [0.273, 4.103, 24.371], [3.08, 4.102, 24.427], [6.441, 2.895, 18.525], [9.48, 7.651, 19.858], [5.51, 2.496, 20.26], [4.432, 6.784, 15.899], [6.89, 0.601, 22.905], [9.36, 0.526, 20.234], [6.69, 4.091, 20.853], [2.86, 3.207, 16.983], [3.081, 0.601, 24.427], [1.379, 9.228, 16.447], [0.226, 2.356, 22.414], [2.754, 9.352, 22.612], [10.32, 7.78, 15.959], [9.477, 5.852, 24.001], [6.889, 4.102, 22.905], [5.474, 2.357, 22.421], [3.87, 4.777, 15.983], [0.853, 9.75, 18.456], [3.08, 7.601, 24.426], [0.142, 9.345, 20.295], [2.753, 5.852, 22.614], [2.543, 0.428, 16.916], [2.828, 8.778, 15.175], [0.487, 10.699, 15.353], [0.897, 5.977, 16.709], [9.975, 2.454, 20.093], [0.441, 2.819, 15.538], [7.835, 5.065, 12.601], [8.398, 10.466, 17.031], [9.036, 2.746, 17.792], [1.115, 5.245, 18.59], [10.26, 7.6, 11.917], [3.814, 5.324, 17.986], [9.213, 1.326, 15.857], [3.864, 3.216, 14.604], [2.281, 1.926, 15.398], [0.521, 5.939, 10.88], [5.581, 8.958, 14.814], [5.327, 1.082, 16.21], [0.172, 4.702, 12.34], [3.966, 0.894, 13.581], [4.469, 8.083, 10.82], [7.638, 7.878, 16.56], [7.519, 4.146, 17.335], [9.201, 4.153, 13.809], [5.854, 4.14, 16.062], [5.841, 2.018, 14.527]]}, "run_times": ["melt and quench of 2 cells with the learned potential PET-MAD, 64 runs (170 atoms): 4,447 to 6,312 s each on 4 vCPUs (AMD EPYC).", "r²SCAN relaxation, 128 runs (170 atoms): 335 to 3,341 s each on 16 vCPUs (AMD EPYC, Intel Xeon).", "HSE06 single point, 4 runs (170 atoms): 583 to 734 s each on 16 vCPUs (AMD EPYC)."]}